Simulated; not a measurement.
{"material": "amorphous As₂₄Te₇₆", "family": "selector and phase-change alloys", "design": {"base": "Te", "second": "As", "second_percent": 24, "third": null, "third_percent": 0, "fourth": null, "fourth_percent": 0}, "nominal_atomic_percent": {"As": 24.0, "Te": 76.0}, "method": "One cell of this glass. A learned potential (a NEP) made a melt of about 100 atoms at 1400 K. The DFT code then cooled it on r²SCAN+rVV10's own forces, from 1200 to 300 K at 14 K/ps under 0.3 GPa, at Γ, with large-core PAW datasets, a cutoff of 300 eV, a smearing of 0.15 eV, steps of 12 fs and a loose convergence of the electrons. It then relaxed the atoms and the volume at 0 K, with its usual datasets. One cell's values scatter about the glass's. The load was chosen to bring six trial glasses near their measured densities when a learned potential cooled them. So fast a quench leaves more disorder than a real glass has, and the composition may really crystallise or unmix. The DFT code calculated the cells in r²SCAN+rVV10 at Γ, without spin. A cell counts as relaxed if no force is over 0.15 eV/Å. A learned potential proposes how the ions follow a strain or a field, and directions in which it slides are pinned. That can leave one cell's modulus a fifth too high. The moduli are Voigt's averages, an upper bound. Neighbours are counted within 0.4 Å of the sum of their covalent radii but not across four-membered rings, and their means are over the atoms. The mean bond length averages each kind of bond's median. The formation energy is from the elements' crystals, in the same build and at the same cutoff but on their own k-meshes, with no correction. The electrons' responses are plain r²SCAN's. ε∞ and the Born charges are by perturbation theory, on a shifted 2×2×2 mesh. The spectrum is the DFT code's, of independent electrons on a 2×2×2 mesh, with the empty bands raised by HSE06's shift. Tauc's line is fitted where α is 100,000 to 400,000 per cm. The index is at 1550 nm, from that spectrum alone. The index leaves out the defects' absorption, below the Tauc gap or under 0.25 eV in r²SCAN. From that cut up to the foot of the range of Tauc's fit, or to 0.2 eV above the cut if that is higher, ε₂ is capped by a curve of Tauc's form, (1 − cut/E)², which is scaled to meet the spectrum there, so that ε₂ falls to zero with no step. That shape is a choice. The cut, and the share of ε₂ that the cap keeps, are the whole glass's. A nearly gapless cell's index can be a fifth from the others'. In plain r²SCAN this cell's gap is 0.73 eV at Γ, but 0.58 eV on the spectrum's mesh, so a gap at Γ overstates its band gap.", "check_against_measurements": "None of these values has been checked against measurements.", "atoms_in_the_cell": {"As": 24, "Te": 76}, "density_g_per_cm3": 5.49, "youngs_modulus_gpa": null, "mean_coordination": 2.36, "mean_bond_length_angstrom": 2.714, "formation_energy_ev_per_atom": 0.112, "static_dielectric_constant": 31.49, "refractive_index": 4.292, "tauc_gap_ev": 0.826, "bulk_modulus_gpa": null, "shear_modulus_gpa": null, "electronic_dielectric_constant": 16.557, "hse06_gap_between_levels_at_gamma_ev": 1.027, "failures": [], "structure_relaxed_by_dft": {"cubic_cell_side_angstrom": 15.15, "positions_angstrom": {"As": [[11.019, 2.85, 4.578], [10.582, 7.787, 11.882], [1.135, 3.874, 10.004], [9.442, 2.032, 2.873], [5.614, 7.848, 10.095], [8.995, 0.202, 8.316], [11.346, 4.685, 10.072], [10.113, 10.007, 12.981], [5.344, 11.317, 3.166], [13.119, 8.519, 5.876], [1.401, 11.356, 5.261], [0.71, 1.198, 13.811], [6.393, 13.51, 2.726], [14.912, 14.409, 10.878], [5.859, 10.615, 14.959], [0.555, 11.206, 7.573], [1.189, 3.58, 13.251], [12.5, 10.034, 13.708], [5.292, 13.812, 0.526], [10.595, 0.553, 6.483], [9.293, 10.195, 5.403], [9.168, 4.136, 11.134], [15.081, 2.525, 1.569], [13.02, 4.741, 11.908]], "Te": [[13.696, 9.666, 11.323], [8.204, 14.128, 11.316], [1.848, 1.679, 6.669], [8.359, 12.031, 1.797], [10.671, 0.832, 10.264], [7.187, 4.983, 4.828], [2.219, 9.087, 4.146], [6.636, 3.684, 0.957], [2.228, 0.373, 3.105], [5.385, 4.861, 7.051], [0.623, 7.688, 13.466], [4.852, 5.401, 14.431], [4.169, 2.246, 5.003], [3.799, 0.837, 0.906], [3.336, 7.776, 13.021], [5.28, 11.479, 5.796], [14.795, 6.019, 10.412], [10.006, 11.17, 10.593], [0.831, 4.115, 7.389], [6.738, 9.825, 8.808], [8.541, 12.375, 6.698], [4.745, 6.264, 3.352], [12.088, 4.852, 3.226], [3.075, 12.048, 2.072], [2.88, 10.765, 8.721], [10.652, 8.185, 2.516], [0.098, 9.323, 0.587], [3.237, 3.966, 3.036], [1.548, 11.348, 11.578], [12.163, 6.557, 13.613], [7.274, 8.698, 6.294], [11.083, 7.049, 8.924], [10.628, 12.844, 3.207], [4.094, 13.454, 8.963], [3.792, 7.124, 6.004], [9.927, 2.853, 13.348], [7.129, 8.292, 14.904], [3.851, 3.153, 13.14], [12.756, 2.282, 8.829], [4.051, 13.982, 6.202], [8.318, 6.435, 12.151], [14.159, 11.177, 4.223], [5.883, 10.88, 12.338], [2.053, 0.404, 11.643], [3.194, 7.357, 8.996], [6.308, 0.888, 12.121], [7.278, 2.133, 7.867], [15.019, 14.382, 1.869], [5.218, 1.1, 9.502], [12.633, 11.931, 10.189], [11.52, 10.672, 1.52], [8.81, 0.025, 4.561], [7.412, 0.334, 15.087], [12.855, 12.629, 14.021], [11.988, 6.165, 6.41], [7.868, 7.852, 2.366], [11.266, 13.195, 7.044], [12.818, 2.817, 0.272], [0.454, 12.307, 14.144], [14.423, 0.057, 8.373], [11.241, 9.862, 7.177], [3.56, 4.807, 10.327], [13.598, 0.922, 12.494], [7.002, 5.807, 9.196], [9.448, 3.932, 6.4], [9.127, 4.565, 0.213], [14.85, 8.732, 7.87], [13.986, 7.46, 2.237], [3.372, 9.836, 0.228], [14.444, 3.63, 3.928], [11.361, 0.771, 1.505], [0.66, 6.768, 4.25], [0.674, 4.788, 0.334], [13.832, 13.924, 4.294], [3.828, 12.851, 12.233], [8.745, 13.279, 14.014]]}}, "notes_on_the_results": {"why_null": "Values of youngs_modulus_gpa, bulk_modulus_gpa and shear_modulus_gpa that aren't known to be sound are left out."}, "run_times": ["melt and quench on a learned NEP in LAMMPS, and an anneal on PET-MAD-S 1.6, of which only 4 hot melts are used here, 6 runs (100 atoms): 1,026 to 1,107 s each on 4 vCPUs (AMD EPYC).", "r²SCAN+rVV10 dynamics in the DFT code, for one of a quench's four stages, 16 runs (100 atoms): 150 to 212 s each on one H200.", "r²SCAN+rVV10 relaxation, 4 runs (100 atoms): 163 to 483 s each on 8 vCPUs (AMD EPYC).", "r²SCAN optical spectrum and HSE06 levels in the DFT code, 4 runs (100 atoms): 212 to 269 s each on 16 vCPUs (AMD EPYC, Intel Xeon).", "r²SCAN+rVV10 elastic constants in the DFT code, with the ions' moves proposed by the learned potential PET-MAD-S 1.6, 4 runs (100 atoms): 321 to 893 s each on 16 vCPUs (AMD EPYC, Intel Xeon).", "r²SCAN response to a field in the DFT code, 4 runs (100 atoms): 413 to 1,176 s each on 16 vCPUs (AMD EPYC, Intel Xeon).", "r²SCAN+rVV10 force constants in the DFT code, along moves proposed by the learned potential PET-MAD-S 1.6, 4 runs (100 atoms): 145 to 242 s each on 16 vCPUs (Intel Xeon)."]}